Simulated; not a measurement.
{"material": "β-Al₀.₇₅Ga₁.₂₅O₃/β-Al₀.₂₅In₀.₂₅Ga₁.₅O₃ on β-Ga₂O₃(010)", "family": "junctions of β-Ga₂O₃'s alloys", "design": {"substrate": "beta-Ga2O3", "face": "010", "first": "beta-Al0.75Ga1.25O3", "second": "beta-Al0.25In0.25Ga1.5O3"}, "junction": "β-Al₀.₇₅Ga₁.₂₅O₃/β-Al₀.₂₅In₀.₂₅Ga₁.₅O₃ on β-Ga₂O₃(010)", "structure": "β-gallia", "substrate": "β-Ga₂O₃", "face": "(010)", "method": {"program": "dft", "version": "0.2.0 for most permittivities and relaxations of superlattices", "settings": "PAW at 520 eV. Each layer is relaxed in r²SCAN as a strained bulk crystal. Its band edges are those of a dielectric-dependent hybrid, which is PBE0 with its share of exact exchange set once to the inverse of the layer's electronic permittivity in r²SCAN. r²SCAN adds the shifts from a finer k-mesh and from spin–orbit coupling. The potentials at the atoms of an r²SCAN superlattice line up the two layers, whose middles are held while the interfaces relax, and the barriers are the mean of its two interfaces'."}, "check_against_measurements": {"summary": "The barrier for electrons was compared with 10 measured junctions of β-(Al,Ga)₂O₃ on β-Ga₂O₃ (Bhuiyan et al., 2020, 2021 and 2023; Wakabayashi et al., 2018), each a valence offset from photoemission plus measured gaps, with up to 52% Al, which was rounded to eighths. Its mean error was 0.07 eV in a value and 0.12 eV in a change between two junctions, but nine of the ten come from one laboratory and are uncertain by 0.15 to 0.2 eV, and four are on (100), which isn't offered here since its calculated value depends by up to 0.2 eV on where the alloy's cell is cut. The barrier for holes, on which the type of alignment rests, failed its check, and the face's effect, alloys with In or more Al, other substrates and the gaps are unchecked.", "properties": {"barrier for electrons": {"bar": "met", "least_change_taken_as_resolved": "0.2 eV"}}, "failed": {"barrier for holes": "an error in a change of 0.133 eV, against a bar of 0.06 and 0.125 for predicting no change"}}, "warnings": "An alloy is one small ordered cell, the interfaces are undoped, and the atoms don't vibrate. Whether a layer could be grown, or would relax its strain, separate or take another structure, is untested.", "definitions": "The barrier for electrons is the second layer's conduction edge less the first's, and that for holes is the first's valence edge less the second's. Of the four methods, the last is the result, and the only one that the check against measurements speaks of. The substrate only sets the lattice in the plane. Strain is positive under tension, against a lattice that in an alloy is interpolated linearly between calculated ones.", "barriers_from_the_first_layer_into_the_second_eV": {"r²SCAN": {"electrons": -0.693, "holes": 0.154}, "HSE06": {"electrons": -0.685, "holes": 0.117}, "dielectric-dependent hybrid": {"electrons": -0.757, "holes": -0.008}, "that hybrid with spin–orbit coupling": {"electrons": -0.757, "holes": -0.008}}, "calculated_alignment": "between straddling and staggered, as one barrier is under 0.1 eV", "layers": [{"material": "β-Al₀.₇₅Ga₁.₂₅O₃", "is_an_ordered_model_of_an_alloy": true, "strains_along_the_cell_vectors_in_the_plane_percent": [1.24, 1.39], "principal_strains_in_the_plane_percent": [1.22, 1.45], "strain_along_the_growth_percent": -1.25, "mean_bonds_A": {"Al–O": 1.943, "Ga–O": 1.996, "Ga–O in tetrahedra": 1.851}, "electronic_permittivity_r2scan": 3.47, "share_of_exact_exchange": 0.288, "orbitals_of_the_edges_r2scan": {"valence": {"O 2p": 0.985, "Ga 4p": 0.005}, "conduction": {"O 2s": 0.302, "O 2p": 0.054, "Al 3s": 0.13, "Ga 4s": 0.495, "Ga 4p": 0.018}}, "gap_eV": {"r²SCAN": 3.505, "HSE06": 4.651, "dielectric-dependent hybrid": 5.781, "that hybrid with spin–orbit coupling": 5.781}, "structure_before_relaxing_A": {"symbols": ["O", "O", "O", "O", "O", "O", "O", "O", "O", "O", "O", "O", "Al", "Al", "Al", "Ga", "Ga", "Ga", "Ga", "Ga"], "cell": [[5.809, 0.0, 0.0], [-2.925066, 11.899769, 0.0], [0.0, 0.0, 2.967325]], "positions": [[0.156354, 1.963462, 0.0], [2.764431, 2.05866, 0.0], [0.04208, 5.902285, 0.0], [2.841854, 5.997484, 0.0], [0.119503, 9.841109, 0.0], [2.72758, 9.936307, 0.0], [4.304387, 0.047599, 1.483662], [1.582036, 3.891225, 1.483662], [4.190113, 3.986423, 1.483662], [-1.306179, 7.913346, 1.483662], [1.301898, 8.008545, 1.483662], [-1.420453, 11.85217, 1.483662], [2.990452, 4.045922, 0.0], [-0.106518, 7.853848, 0.0], [1.356015, 1.903963, 1.483662], [1.527919, 9.995806, 1.483662], [4.354899, 1.070979, 0.0], [-1.470965, 10.82879, 0.0], [-0.008432, 4.878905, 1.483662], [2.892366, 7.020864, 1.483662]]}, "structure_after_relaxing_A": {"symbols": ["O", "O", "O", "O", "O", "O", "O", "O", "O", "O", "O", "O", "Al", "Al", "Al", "Ga", "Ga", "Ga", "Ga", "Ga"], "cell": [[5.809, 0.0, 0.0], [-2.925066, 11.899769, 0.0], [0.0, 0.0, 2.95376]], "positions": [[0.21836, 1.962715, 0.0], [2.754704, 2.111545, -0.0], [0.033759, 5.935364, -0.0], [2.833933, 5.91884, 0.0], [0.085036, 9.783703, 0.0], [2.744145, 9.946777, -0.0], [4.305986, 0.058262, 1.47688], [1.589529, 3.864084, 1.47688], [4.138182, 4.002829, 1.47688], [-1.268801, 7.844284, 1.47688], [1.271935, 7.977441, 1.47688], [-1.406892, 11.941722, 1.47688], [2.953981, 4.054633, -0.0], [-0.094406, 7.811038, 0.0], [1.396392, 1.922382, 1.47688], [1.501408, 10.006443, 1.47688], [4.375224, 1.144055, -0.0], [-1.46109, 10.853336, -0.0], [-0.026263, 4.848927, 1.47688], [2.89422, 7.009311, 1.47688]]}}, {"material": "β-Al₀.₂₅In₀.₂₅Ga₁.₅O₃", "is_an_ordered_model_of_an_alloy": true, "strains_along_the_cell_vectors_in_the_plane_percent": [-0.5, -1.02], "principal_strains_in_the_plane_percent": [-1.34, -0.37], "strain_along_the_growth_percent": 0.46, "mean_bonds_A": {"In–O": 2.131, "Ga–O": 2.003, "Al–O": 1.948, "Ga–O in tetrahedra": 1.842}, "electronic_permittivity_r2scan": 3.69, "share_of_exact_exchange": 0.271, "orbitals_of_the_edges_r2scan": {"valence": {"O 2p": 0.985, "Ga 3d": 0.011}, "conduction": {"O 2s": 0.306, "O 2p": 0.038, "In 5s": 0.12, "Ga 4s": 0.487, "Ga 4p": 0.011, "Al 3s": 0.038}}, "gap_eV": {"r²SCAN": 2.966, "HSE06": 4.083, "dielectric-dependent hybrid": 5.015, "that hybrid with spin–orbit coupling": 5.016}, "structure_before_relaxing_A": {"symbols": ["O", "O", "O", "O", "O", "O", "O", "O", "O", "O", "O", "O", "In", "Ga", "Ga", "Al", "Ga", "Ga", "Ga", "Ga"], "cell": [[5.809, 0.0, 0.0], [-2.925066, 11.899769, 0.0], [0.0, 0.0, 3.08582]], "positions": [[0.156354, 1.963462, 0.0], [2.764431, 2.05866, 0.0], [0.04208, 5.902285, 0.0], [2.841854, 5.997484, 0.0], [0.119503, 9.841109, 0.0], [2.72758, 9.936307, 0.0], [4.304387, 0.047599, 1.54291], [1.582036, 3.891225, 1.54291], [4.190113, 3.986423, 1.54291], [-1.306179, 7.913346, 1.54291], [1.301898, 8.008545, 1.54291], [-1.420453, 11.85217, 1.54291], [2.990452, 4.045922, 0.0], [-0.106518, 7.853848, 0.0], [1.356015, 1.903963, 1.54291], [1.527919, 9.995806, 1.54291], [4.354899, 1.070979, 0.0], [-1.470965, 10.82879, 0.0], [-0.008432, 4.878905, 1.54291], [2.892366, 7.020864, 1.54291]]}, "structure_after_relaxing_A": {"symbols": ["O", "O", "O", "O", "O", "O", "O", "O", "O", "O", "O", "O", "In", "Ga", "Ga", "Al", "Ga", "Ga", "Ga", "Ga"], "cell": [[5.809, 0.0, 0.0], [-2.925066, 11.899769, 0.0], [0.0, 0.0, 3.084163]], "positions": [[0.108369, 1.820526, 0.0], [2.705071, 1.898684, 0.0], [0.097661, 5.990014, 0.0], [2.887297, 6.192791, 0.0], [0.155158, 9.88106, 0.0], [2.656668, 9.942785, 0.0], [4.295977, -0.058725, 1.542082], [1.487696, 3.821811, 1.542082], [4.365185, 3.966412, 1.542082], [-1.253187, 8.006634, 1.542082], [1.317648, 8.125497, 1.542082], [-1.466552, 11.758752, 1.542082], [2.988538, 4.06399, 0.0], [-0.062183, 7.920304, 0.0], [1.283253, 1.776055, 1.542082], [1.506962, 10.015277, 1.542082], [4.30332, 0.946083, 0.0], [-1.503131, 10.758053, 0.0], [0.044103, 4.976214, 1.542082], [2.921489, 7.195474, 1.542082]]}}], "superlattice": {"thicknesses_A": {"β-Al₀.₂₅In₀.₂₅Ga₁.₅O₃": 10.8, "β-Al₀.₇₅Ga₁.₂₅O₃": 10.3}, "atoms_held": [2, 5, 9, 12, 16, 19, 22, 25, 29, 32, 36, 39, 44, 47, 50, 53, 58, 61, 64, 67, 71, 74, 78, 81, 85, 88, 93, 96, 100, 103, 107, 110, 113, 116, 121, 124, 127, 130, 135, 138], "structure_before_relaxing_A": {"symbols": ["O", "O", "O", "O", "O", "O", "O", "O", "O", "O", "O", "O", "O", "O", "O", "O", "O", "O", "O", "O", "O", "O", "O", "O", "O", "O", "O", "O", "O", "O", "O", "O", "O", "O", "O", "O", "O", "O", "O", "O", "O", "O", "In", "In", "In", "In", "Ga", "Ga", "Ga", "Ga", "Ga", "Ga", "Al", "Al", "Al", "Al", "Ga", "Ga", "Ga", "Ga", "Ga", "Ga", "Ga", "Ga", "Ga", "Ga", "Ga", "Ga", "Ga", "Ga", "O", "O", "O", "O", "O", "O", "O", "O", "O", "O", "O", "O", "O", "O", "O", "O", "O", "O", "O", "O", "O", "O", "O", "O", "O", "O", "O", "O", "O", "O", "O", "O", "O", "O", "O", "O", "O", "O", "O", "O", "O", "O", "Al", "Al", "Al", "Al", "Al", "Al", "Al", "Al", "Al", "Al", "Al", "Ga", "Ga", "Ga", "Ga", "Ga", "Ga", "Ga", "Ga", "Ga", "Ga", "Ga", "Ga", "Ga", "Ga", "Ga", "Ga", "Ga"], "cell": [[5.809, 0.0, 0.0], [-2.925066, 11.899769, 0.0], [0.0, 0.0, 21.13273]], "positions": [[0.108369, 1.820526, -0.0], [0.108369, 1.820526, 3.084163], [0.108369, 1.820526, 6.168326], [0.108369, 1.820526, 9.252489], [2.705071, 1.898684, 3.084163], [2.705071, 1.898684, 6.168326], [2.705071, 1.898684, 9.252489], [0.097661, 5.990014, -0.0], [0.097661, 5.990014, 3.084163], [0.097661, 5.990014, 6.168326], [0.097661, 5.990014, 9.252489], [2.887297, 6.192791, 3.084163], [2.887297, 6.192791, 6.168326], [2.887297, 6.192791, 9.252489], [0.155158, 9.88106, -0.0], [0.155158, 9.88106, 3.084163], [0.155158, 9.88106, 6.168326], [0.155158, 9.88106, 9.252489], [2.656668, 9.942785, 3.084163], [2.656668, 9.942785, 6.168326], [2.656668, 9.942785, 9.252489], [1.370911, 11.841044, 1.542082], [1.370911, 11.841044, 4.626245], [1.370911, 11.841044, 7.710408], [1.487696, 3.821811, 1.542082], [1.487696, 3.821811, 4.626245], [1.487696, 3.821811, 7.710408], [1.487696, 3.821811, 10.794571], [4.365185, 3.966412, 1.542082], [4.365185, 3.966412, 4.626245], [4.365185, 3.966412, 7.710408], [-1.253187, 8.006634, 1.542082], [-1.253187, 8.006634, 4.626245], [-1.253187, 8.006634, 7.710408], [-1.253187, 8.006634, 10.794571], [1.317648, 8.125497, 1.542082], [1.317648, 8.125497, 4.626245], [1.317648, 8.125497, 7.710408], [-1.466552, 11.758752, 1.542082], [-1.466552, 11.758752, 4.626245], [-1.466552, 11.758752, 7.710408], [-1.466552, 11.758752, 10.794571], [2.988538, 4.06399, -0.0], [2.988538, 4.06399, 3.084163], [2.988538, 4.06399, 6.168326], [2.988538, 4.06399, 9.252489], [-0.062183, 7.920304, 3.084163], [-0.062183, 7.920304, 6.168326], [-0.062183, 7.920304, 9.252489], [1.283253, 1.776055, 1.542082], [1.283253, 1.776055, 4.626245], [1.283253, 1.776055, 7.710408], [1.506962, 10.015277, 1.542082], [1.506962, 10.015277, 4.626245], [1.506962, 10.015277, 7.710408], [1.506962, 10.015277, 10.794571], [4.30332, 0.946083, -0.0], [4.30332, 0.946083, 3.084163], [4.30332, 0.946083, 6.168326], [4.30332, 0.946083, 9.252489], [-1.503131, 10.758053, 3.084163], [-1.503131, 10.758053, 6.168326], [-1.503131, 10.758053, 9.252489], [0.044103, 4.976214, 1.542082], [0.044103, 4.976214, 4.626245], [0.044103, 4.976214, 7.710408], [2.921489, 7.195474, 1.542082], [2.921489, 7.195474, 4.626245], [2.921489, 7.195474, 7.710408], [2.921489, 7.195474, 10.794571], [0.21836, 1.962715, 12.27145], [0.21836, 1.962715, 15.225211], [0.21836, 1.962715, 18.17897], [2.754704, 2.111545, 12.27145], [2.754704, 2.111545, 15.225211], [2.754704, 2.111545, 18.17897], [2.754704, 2.111545, 0.0], [0.033759, 5.935364, 12.27145], [0.033759, 5.935364, 15.225211], [0.033759, 5.935364, 18.17897], [2.833933, 5.91884, 12.27145], [2.833933, 5.91884, 15.225211], [2.833933, 5.91884, 18.17897], [2.833933, 5.91884, 0.0], [0.085036, 9.783703, 12.27145], [0.085036, 9.783703, 15.225211], [0.085036, 9.783703, 18.17897], [2.744145, 9.946777, 12.27145], [2.744145, 9.946777, 15.225211], [2.744145, 9.946777, 18.17897], [2.744145, 9.946777, 0.0], [4.305986, 0.058262, 10.794571], [4.305986, 0.058262, 13.748331], [4.305986, 0.058262, 16.70209], [4.305986, 0.058262, 19.65585], [1.589529, 3.864084, 13.748331], [1.589529, 3.864084, 16.70209], [1.589529, 3.864084, 19.65585], [4.138182, 4.002829, 10.794571], [4.138182, 4.002829, 13.748331], [4.138182, 4.002829, 16.70209], [4.138182, 4.002829, 19.65585], [-1.268801, 7.844284, 13.748331], [-1.268801, 7.844284, 16.70209], [-1.268801, 7.844284, 19.65585], [1.271935, 7.977441, 10.794571], [1.271935, 7.977441, 13.748331], [1.271935, 7.977441, 16.70209], [1.271935, 7.977441, 19.65585], [1.518174, 0.041953, 13.748331], [1.518174, 0.041953, 16.70209], [1.518174, 0.041953, 19.65585], [2.953981, 4.054633, 12.27145], [2.953981, 4.054633, 15.225211], [2.953981, 4.054633, 18.17897], [-0.094406, 7.811038, 12.27145], [-0.094406, 7.811038, 15.225211], [-0.094406, 7.811038, 18.17897], [-0.094406, 7.811038, 0.0], [1.396392, 1.922382, 10.794571], [1.396392, 1.922382, 13.748331], [1.396392, 1.922382, 16.70209], [1.396392, 1.922382, 19.65585], [1.501408, 10.006443, 13.748331], [1.501408, 10.006443, 16.70209], [1.501408, 10.006443, 19.65585], [4.375224, 1.144055, 12.27145], [4.375224, 1.144055, 15.225211], [4.375224, 1.144055, 18.17897], [-1.46109, 10.853336, 12.27145], [-1.46109, 10.853336, 15.225211], [-1.46109, 10.853336, 18.17897], [-1.46109, 10.853336, 0.0], [-0.026263, 4.848927, 10.794571], [-0.026263, 4.848927, 13.748331], [-0.026263, 4.848927, 16.70209], [-0.026263, 4.848927, 19.65585], [2.89422, 7.009311, 13.748331], [2.89422, 7.009311, 16.70209], [2.89422, 7.009311, 19.65585]]}, "structure_after_relaxing_A": {"symbols": ["O", "O", "O", "O", "O", "O", "O", "O", "O", "O", "O", "O", "O", "O", "O", "O", "O", "O", "O", "O", "O", "O", "O", "O", "O", "O", "O", "O", "O", "O", "O", "O", "O", "O", "O", "O", "O", "O", "O", "O", "O", "O", "In", "In", "In", "In", "Ga", "Ga", "Ga", "Ga", "Ga", "Ga", "Al", "Al", "Al", "Al", "Ga", "Ga", "Ga", "Ga", "Ga", "Ga", "Ga", "Ga", "Ga", "Ga", "Ga", "Ga", "Ga", "Ga", "O", "O", "O", "O", "O", "O", "O", "O", "O", "O", "O", "O", "O", "O", "O", "O", "O", "O", "O", "O", "O", "O", "O", "O", "O", "O", "O", "O", "O", "O", "O", "O", "O", "O", "O", "O", "O", "O", "O", "O", "O", "O", "Al", "Al", "Al", "Al", "Al", "Al", "Al", "Al", "Al", "Al", "Al", "Ga", "Ga", "Ga", "Ga", "Ga", "Ga", "Ga", "Ga", "Ga", "Ga", "Ga", "Ga", "Ga", "Ga", "Ga", "Ga", "Ga"], "cell": [[5.809, 0.0, 0.0], [-2.925066, 11.899769, 0.0], [0.0, 0.0, 21.13273]], "positions": [[0.146498, 1.887963, -0.02385], [0.1023, 1.836474, 3.092574], [0.108369, 1.820526, 6.168326], [0.14266, 1.871083, 9.308924], [2.70339, 1.91231, 3.096288], [2.705071, 1.898684, 6.168326], [2.707215, 1.921007, 9.299643], [0.0583, 5.983845, 0.015833], [0.097389, 5.985513, 3.090863], [0.097661, 5.990014, 6.168326], [0.061982, 5.9239, 9.268281], [2.892766, 6.197997, 3.092785], [2.887297, 6.192791, 6.168326], [2.863283, 6.17407, 9.213883], [0.11438, 9.814097, 0.074039], [0.1497, 9.878013, 3.083394], [0.155158, 9.88106, 6.168326], [0.140632, 9.866137, 9.261415], [2.656195, 9.930351, 3.094816], [2.656668, 9.942785, 6.168326], [2.662636, 9.95644, 9.231058], [1.37016, 11.85624, 1.557654], [1.370911, 11.841044, 4.626245], [1.374524, 11.855014, 7.719825], [1.496934, 3.831578, 1.544745], [1.487696, 3.821811, 4.626245], [1.498923, 3.817753, 7.7253], [1.537273, 3.813175, 10.894566], [4.377969, 3.93505, 1.532205], [4.365185, 3.966412, 4.626245], [4.357719, 3.942441, 7.732884], [-1.221034, 7.958561, 1.505567], [-1.253187, 8.006634, 4.626245], [-1.249513, 7.993194, 7.716807], [-1.261547, 7.91103, 10.824531], [1.293182, 8.103603, 1.519286], [1.317648, 8.125497, 4.626245], [1.309494, 8.124597, 7.717152], [-1.459849, 11.799372, 1.576224], [-1.466552, 11.758752, 4.626245], [-1.464497, 11.780366, 7.701703], [-1.439337, 11.874987, 10.743174], [3.005192, 4.076534, -0.020292], [2.995391, 4.075037, 3.077676], [2.988538, 4.06399, 6.168326], [3.00275, 4.073694, 9.305929], [-0.069262, 7.909103, 3.074161], [-0.062183, 7.920304, 6.168326], [-0.083125, 7.875587, 9.274359], [1.282526, 1.815044, 1.55351], [1.283253, 1.776055, 4.626245], [1.281351, 1.800039, 7.720804], [1.483257, 10.009391, 1.578947], [1.506962, 10.015277, 4.626245], [1.503886, 10.016468, 7.708447], [1.489911, 10.006776, 10.737663], [4.334829, 1.015337, 0.05374], [4.298719, 0.96248, 3.098506], [4.30332, 0.946083, 6.168326], [4.330791, 0.986306, 9.246964], [-1.509664, 10.762766, 3.090086], [-1.503131, 10.758053, 6.168326], [-1.500238, 10.794455, 9.248981], [0.044069, 4.97562, 1.54981], [0.044103, 4.976214, 4.626245], [0.040922, 4.956765, 7.703602], [2.923314, 7.218747, 1.563389], [2.921489, 7.195474, 4.626245], [2.915748, 7.201979, 7.700814], [2.90104, 7.103199, 10.79246], [0.212884, 1.881755, 12.263708], [0.21836, 1.962715, 15.225211], [0.219606, 1.902976, 18.168575], [2.752766, 2.07341, 12.271584], [2.754704, 2.111545, 15.225211], [2.747732, 2.087512, 18.17559], [2.702888, 1.928663, -0.007275], [0.064607, 5.989629, 12.275197], [0.033759, 5.935364, 15.225211], [0.0616, 5.985326, 18.152772], [2.833426, 5.938402, 12.232163], [2.833933, 5.91884, 15.225211], [2.840766, 5.94747, 18.211507], [2.857667, 6.160101, 0.077507], [0.105572, 9.804428, 12.225888], [0.085036, 9.783703, 15.225211], [0.089933, 9.789524, 18.170539], [2.703002, 9.955775, 12.187541], [2.744145, 9.946777, 15.225211], [2.743413, 9.922188, 18.193326], [2.692838, 9.940235, 0.115859], [4.292679, -0.035481, 10.772372], [4.30366, 0.050179, 13.74955], [4.305986, 0.058262, 16.70209], [4.291665, 0.017296, 19.654633], [1.585161, 3.85988, 13.745456], [1.589529, 3.864084, 16.70209], [1.536551, 3.829042, 19.537667], [4.244259, 3.985485, 10.984161], [4.138228, 4.022099, 13.775931], [4.138182, 4.002829, 16.70209], [4.257759, 3.989294, 19.454709], [-1.27005, 7.858319, 13.747199], [-1.268801, 7.844284, 16.70209], [-1.235514, 7.907201, 19.662956], [1.302294, 8.074491, 10.808754], [1.280104, 7.990557, 13.74715], [1.271935, 7.977441, 16.70209], [1.273978, 8.01877, 19.666347], [1.512423, 0.010175, 13.728707], [1.518174, 0.041953, 16.70209], [1.481923, -0.028932, 19.685266], [2.950931, 4.038134, 12.325049], [2.953981, 4.054633, 15.225211], [2.95048, 4.052305, 18.129016], [-0.073105, 7.860386, 12.283308], [-0.094406, 7.811038, 15.225211], [-0.083131, 7.846835, 18.165179], [-0.060568, 7.880362, 0.01486], [1.356282, 1.841208, 10.77604], [1.388788, 1.889494, 13.736514], [1.396392, 1.922382, 16.70209], [1.359462, 1.849132, 19.650085], [1.512132, 10.015214, 13.725692], [1.501408, 10.006443, 16.70209], [1.511733, 10.008758, 19.692621], [4.360125, 1.088759, 12.235781], [4.375224, 1.144055, 15.225211], [4.3641, 1.128886, 18.189505], [-1.478067, 10.81976, 12.242274], [-1.46109, 10.853336, 15.225211], [-1.46561, 10.838139, 18.173838], [-1.484275, 10.792696, 0.046914], [0.013184, 4.891984, 10.811347], [-0.025443, 4.866559, 13.735777], [-0.026263, 4.848927, 16.70209], [0.017103, 4.915421, 19.628723], [2.897981, 7.006329, 13.737307], [2.89422, 7.009311, 16.70209], [2.919086, 7.109278, 19.649504]]}}, "run_times": ["r²SCAN relaxation of a strained layer in the DFT code (20 atoms): 41 s on 16 vCPUs (AMD EPYC).", "r²SCAN bands and permittivity of a strained layer in the DFT code (20 atoms): 255 s on 16 vCPUs (AMD EPYC).", "r²SCAN, HSE06, dielectric-dependent hybrid and spin–orbit levels of a strained layer in the DFT code (20 atoms): 111 s on 16 vCPUs (Intel Xeon).", "r²SCAN relaxation of a strained layer in the DFT code (20 atoms): 48 s on 16 vCPUs (AMD EPYC).", "r²SCAN bands and permittivity of a strained layer in the DFT code (20 atoms): 122 s on 16 vCPUs (AMD EPYC).", "r²SCAN, HSE06, dielectric-dependent hybrid and spin–orbit levels of a strained layer in the DFT code (20 atoms): 103 s on 16 vCPUs (AMD EPYC).", "r²SCAN relaxation of the superlattice (140 atoms): 129 s on 16 vCPUs (AMD EPYC)."]}